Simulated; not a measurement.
{"formula": "LuNiSi3", "space_group": "Cmmm", "property": "relaxed structure and ground state", "method": {"name": "r²SCAN+rVV10", "program": "dft", "in_general": "The crystal is relaxed with density functional theory in a plane-wave PAW code, using r²SCAN+rVV10, with spin. That is r²SCAN, a meta-GGA functional, with the nonlocal rVV10 term for dispersion forces. DFT starts from a learned potential's guess (PET-MAD or PET-OMat) where that lies near the starting structure, and from the starting structure too where the guess goes far. A few collinear magnetic orders are tried wherever a moment survives, and the relaxation keeps the starting symmetry unless such an order lowers it. All this is at 0 K, for perfectly ordered crystals, without zero-point energy, spin–orbit coupling or a Hubbard U."}, "structure": {"cell": {"a": 3.869, "b": 20.718, "c": 3.87}, "sites": [["Lu", "4i", 0, 0.1692, 0], ["Ni", "4j", 0, 0.3886, 0.5], ["Si", "4i", 0, 0.4434, 0], ["Si", "4j", 0, 0.0567, 0.5], ["Si", "4j", 0, 0.282, 0.5]], "relaxed_in": "r²SCAN+rVV10", "starting_structure": "a calculated one, made by putting other elements into a structure from the Materials Project or the Crystallography Open Database and relaxing it with the learned potential PET-OMat", "before_relaxation": {"space_group": "Cmmm", "cell": {"a": 3.9, "b": 20.85, "c": 3.896}, "sites": [["Lu", "4i", 0, 0.1686, 0], ["Ni", "4j", 0, 0.3879, 0.5], ["Si", "4i", 0, 0.4437, 0], ["Si", "4j", 0, 0.0565, 0.5], ["Si", "4j", 0, 0.2814, 0.5]]}}, "values": {"volume_Å3_per_atom": 15.51, "density_g_per_cm3": 6.81, "formation_energy_eV_per_atom": -0.694, "cohesive_energy_eV_per_atom": 5.48, "band_gap_eV": 0.0, "magnetic_order": "none"}, "notes_on_the_results": {"notes": ["Relaxed LuNiSi₃: space group Cmmm, 10 atoms in the primitive cell, 15.51 Å³ per atom, 6.81 g/cm³", "Neighbours: Lu has 10 Si (4 at 2.92 and 6 at 3.03 Å) and 4 Ni at 2.99 Å. Ni has 5 Si (1 at 2.21 and 4 at 2.24 Å) and 4 Lu at 2.99 Å. Si1 has 2 Ni at 2.24 Å, 1 Si at 2.35 Å and 2 Lu at 3.03 Å [4 more Si at 2.74 Å]. Si2 has 2 Ni at 2.24 Å, 1 Si at 2.35 Å and 2 Lu at 3.03 Å [4 more Si at 2.74 Å]. Si3 has 1 Ni at 2.21 Å, 2 Si at 2.35 Å and 6 Lu (4 at 2.92 and 2 at 3.03 Å). The shortest Lu–Lu distance is 3.87 Å and Ni–Ni 3.87 Å.", "Formation energy: −0.694 eV per atom, from hcp Lu (space group P6_3/mmc, ferromagnetic in r²SCAN+rVV10, unlike the real metal; the moments lower it by about 25 meV per atom), ferromagnetic fcc Ni (space group Fm-3m) and Si (space group Fd-3m).", "Magnetism: no moments. No lower state came from starting with parallel spins.", "Band gap (r²SCAN+rVV10): none, so it is a metal. The density of states at the Fermi level, averaged over about 0.1 eV, is 0.23 per eV per atom."]}, "run_times": {"this_calculation": ["The learned potential PET-OMat, first guess at the structure, which DFT may not use (10 atoms): 8 s on 4 vCPUs (AMD EPYC).", "r²SCAN+rVV10 single point, 2 runs (10 atoms): 16 s (60 k-points, spin-polarised) and 22 s (243 k-points, light settings) on 4 vCPUs (Intel Xeon).", "r²SCAN+rVV10 single point, 3 runs (10 atoms): from 5 s (243 k-points, spin-polarised, light settings) to 6 s (640 k-points) on 16 vCPUs (AMD EPYC), summing to 17 s.", "r²SCAN+rVV10 relaxation, 2 runs (10 atoms): 10 s (240 k-points, 6 steps) and 13 s (640 k-points, 4 steps) on 16 vCPUs (AMD EPYC).", "r²SCAN+rVV10 single point with band energies (10 atoms, 280 k-points, bands at 270 k-points): 9 s on 16 vCPUs (AMD EPYC).", "Together these used 16 vCPU-minutes."]}}